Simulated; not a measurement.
{"formula": "BaAsO3", "space_group": "P1", "property": "effective masses", "method": {"name": "r²SCAN without spin–orbit coupling or phonons, as the bare bands' conductivity masses, averaged over each edge's carriers at 300 K", "program": "The DFT code and BoltzTraP2 26.3.1", "known_error": "We have no test on bands as narrow as its holes', whose masses depend strongly on the functional, and whose real carriers often hop as small polarons, while in our tests the electrons' masses of 12 semiconductors were 8% off HSE06's."}, "notes": ["A carrier's mass is the harmonic mean over directions.", "The distance to the next band is the least at one k-point, among the states within 0.1 eV of the edge.", "Values are capped at 50 mₑ. A heavier mass is only rough, and the interpolation's noise can make it far too light.", "Coordinates of k are in the reciprocal axes of the conventional cell.", "The remaining notes are on the crystal's structure and ground state.", "The gap in r²SCAN is typically 20 to 30% too narrow, by our tests."], "caution": "The crystal's structure or ground state is in some doubt; see the notes after the results.", "structure": {"cell": {"a": 5, "b": 5.598, "c": 7.344, "alpha": 107.99, "beta": 108.16, "gamma": 89.46}, "sites": [["Ba", "1a", 0, 0, 0], ["Ba", "1a", 0.2046, 0.6677, 0.465], ["As", "1a", 0.5173, 0.4903, -0.0176], ["As", "1a", 0.6367, 0.1814, 0.5643], ["O", "1a", 0.2998, 0.0994, 0.3915], ["O", "1a", 0.3439, 0.6889, 0.8653], ["O", "1a", 0.3907, 0.4021, 0.1387], ["O", "1a", 0.5147, 0.2047, 0.7962], ["O", "1a", 0.7669, 0.8968, 0.5734], ["O", "1a", 0.8583, 0.6039, 0.0954]], "relaxed_in": "r²SCAN", "starting_structure": "a calculated one from the Open Quantum Materials Database"}, "values": {"electron_mass_mₑ": 1.4, "electron_masses_by_direction_mₑ": {"at 18° from [10−1]": 0.74, "at 14° from [101]": 1.9, "at 13° from the normal to the ac plane": 3.1}, "electron_density_of_states_mass_mₑ": 1.6, "effective_density_of_conduction_states_at_300_K_per_cm3": 4.9e+19, "conduction_bottom_at": "zone-boundary point k = (0, 0, 0.5)", "distance_to_the_next_conduction_band_eV": 1.11, "hole_mass_mₑ": 4.3, "hole_masses_by_direction_mₑ": {"at 7° from b": 1.5, "at 8° from a": 22, "normal to the ab plane": "over 50"}, "hole_density_of_states_mass_mₑ": 12, "effective_density_of_valence_states_at_300_K_per_cm3": 9.9e+20, "valence_top_at": "near k = (0.23, 0.45, −0.04)", "distance_to_the_next_valence_band_eV": 0.66}, "ground_state": {"method": "r²SCAN", "program": "dft", "energy_above_hull_meV_per_atom": 81, "magnetic_order": "none"}, "notes_on_the_results": {"notes": ["Holes, whose edge lies at a point near k = (0.23, 0.45, −0.04): 1.53 mₑ at 7° from b, 21.6 at 8° from a and 190 normal to the ab plane, with a harmonic mean of 4.26. Their density-of-states mass, with all bands and valleys, is 11.6 mₑ. At the edge's own wavevector, the next band lies 0.86 eV lower. Among the states within 0.1 eV of the edge, that vertical distance falls to about 0.66 eV.", "The remaining notes are on the crystal's structure and ground state.", "The crystal's relaxation moved far from the starting structure."]}, "run_times": {"this_property": ["r²SCAN single point with band energies, 5 runs (10 atoms, 48 k-points): from 10 s (bands at 166 k-points) to 15 s (bands at 320 k-points) on 16 vCPUs (AMD EPYC), summing to 64 s.", "r²SCAN single point with band energies (10 atoms, 48 k-points, bands at 1 k-point): 15 s on 4 vCPUs (AMD EPYC).", "BoltzTraP2, band interpolation and Boltzmann transport (10 atoms, 2 bands, 689 irreducible k-points): 12 s on 4 vCPUs (AMD EPYC).", "Together these used 19 vCPU-minutes."]}}